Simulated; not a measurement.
{"about": "The threshold displacement energy is the least kinetic energy that one atom of a crystal has to be given for a defect to be left behind. It decides which ions and electrons damage the crystal in plasma etching, ion implantation and electron microscopy, and it depends strongly on the direction of the kick.", "case": "O, bonded to 4 Hf, in HfO2 (monoclinic baddeleyite structure), kicked in one direction (about 3° off [1 0 0], 61° from pointing at a bonded neighbour)", "series": ["Displacing O, bonded to 4 Hf, in HfO2 (monoclinic baddeleyite structure), as the kick's direction (indexed in axes of about 5.1, 5.2 and 5.3 Å, with β = 99°) changes", "Displacing an atom X, bonded to 4 A, in crystals AX2 of the monoclinic baddeleyite structure, with the kick's direction fixed (about 3° off [1 0 0], 61° from pointing at a bonded neighbour), as the crystal changes"], "method": "Born–Oppenheimer molecular dynamics in r²SCAN, in VASP (plane waves to 400 eV, the PAW files Hf_pv, O_GW_new, the Γ point alone, no spin, and Gaussian smearing of 0.1 eV), in a cell of 192 atoms at the lattice constants of r²SCAN. One atom of the relaxed crystal is given the kick, and our own velocity Verlet integrator moves the atoms on VASP's forces. Friction on the half of the atoms that lie farthest from the kick stands in for the rest of the crystal. A trajectory ends once every atom is back on a site of its own element, though not necessarily its first one, or once the damage has stopped changing. What is left is then relaxed, and counts as damage if an atom is still out of place and the cell lies over 0.5 eV above the perfect one. The kick is raised in strides of 20%, or more while no atom gets far, and the first stride that leaves damage is halved. Where an atom first went over 1.8 bonds and came back, at under two thirds of the threshold, the kicks 9.5% on either side are tried too.", "limits": "The nuclei are classical and start at rest, with no thermal or zero-point motion, which would blur the threshold. The electrons stay in their lowest state without spin, so excited states and doping play no part. The cell as a whole is neutral, though a vacancy and an interstitial in it can take opposite charges. Damage counts as lasting if it's still there at the end, however small the barrier to its healing, so much of it may not survive at room temperature. A stronger kick doesn't always leave more damage, and a narrow window of damage can be missed between the kicks that were tried, or below them.", "tests_of_the_method": "The cell's size, the friction and the rules for ending a trajectory were tested without DFT, on 180 thresholds in eight classical models of Si, diamond, SiC, GaN, CdTe, quartz and MgO, against longer runs in cells of about 4,000 atoms with no friction, and with the damage relaxed in both. Of the thresholds for any damage, 60% were the same and 86% within 20%, but 8% differed by over a factor of 1.5, and those for a vacancy and an interstitial did about as well. In the same models a search in steps of 9.5% found a lower window of damage in a tenth of the cases, a median 30% lower. The PAW files' errors at short range are from two free atoms' energy in r²SCAN, in VASP at 400 eV, less that with all electrons, in PySCF. Of 24 relaxed vacancy–interstitial pairs that were drawn at random (in Al2O3, AlN, GaAs, Ge, MgO, Si3N4, SiC, SiGe, SiO2), and run for 0.5 ps at about 250 K, 24 lasted. ", "lab_check": "In oxides this method missed its check against measurements. It sets r²SCAN's least threshold for a vacancy and an interstitial, over 10 to 16 directions, against one study's least threshold for each atom, as measured by irradiation with electrons: Al in Al2O3, 16.4 against 18 eV (−9%, Radiation Effects 74, 181 (1983)); O in Al2O3, 21.6 against 76 eV (−72%, Radiation Effects 74, 181 (1983)); O in MgO, 19.7 against 49 eV (−60%, J. Chem. Phys. 90, 807 (1989)). Other measurements for O in Al2O3 run from 40 to 90 eV. The median error is 60%, against a pass mark of 25%. Of the 3 pairs whose measured values differ by a factor of 1.5 or more, 3 are in the right order, against a mark of 80%, and the error in their log ratios is 81% of those ratios' size, against a mark of 50%. That is 3 of the 6 atoms that were planned, and the rest were left out for their cost and their little use in chips. Our damage may be among any element and has to last only a picosecond or less, whereas a measurement is put down to one element, and sees only defects that last far longer. The cause of the miss isn't known. These lowest pairs were each run for 0.5 ps at about 280 K and at 890 K. That of O in Al2O3 healed in one of its two runs, but the next lowest, at 23.7 eV, lasted, as did the other two.", "crystal_in_r²SCAN": {"name": "HfO2 (monoclinic baddeleyite structure)", "axes_in_which_directions_are_indexed_Å": {"a": [5.091, 0.0, -0.01], "b": [0.0, 5.159, 0.0], "c": [-0.857, 0.0, 5.198]}, "volume_per_atom_Å³": 11.37, "masses_Da": {"Hf": 178.49, "O": 16.0}, "shortest_distance_between_the_supercell's_images_Å": 13.4, "the_struck_atom's_bonds_Å": {"Hf": [2.13, 2.15, 2.23, 2.24]}, "the_struck_atom's_Bader_charge": -1.35, "mean_Bader_charges": {"Hf": 2.63, "O": -1.32}}, "direction": {"name": "about 3° off [1 0 0], 61° from pointing at a bonded neighbour", "unit_vector": [0.999, 0.041, 0.031], "atoms_near_its_line": [{"element": "Hf", "ahead_Å": 0.62, "aside_Å": 2.04}, {"element": "Hf", "ahead_Å": 1.09, "aside_Å": 1.94}, {"element": "O", "ahead_Å": 2.39, "aside_Å": 1.67}, {"element": "O", "ahead_Å": 2.77, "aside_Å": 1.08}, {"element": "Hf", "ahead_Å": 3.59, "aside_Å": 1.29}, {"element": "Hf", "ahead_Å": 3.86, "aside_Å": 2.12}]}, "threshold_displacement_energy_in_r²SCAN": {"for_any_lasting_damage": {"eV": 41.0, "between_eV": [39.1, 42.8]}, "for_a_vacancy_and_an_interstitial": {"eV": 41.0, "between_eV": [39.1, 42.8]}, "about": "Each is the middle of the two kicks that it lies between. The second needs an empty site: one that is left over when as many sites as possible are each given an atom of their own, within 0.8 of their shortest bond, or 0.65 for an atom of another element that has a nearer site. The second is usually sought up to three times the first, or 153 eV. The first also counts switched bonds and swapped atoms, if they cost over 0.5 eV. Either counts damage among any of the crystal's elements, and not only the struck one."}, "kicks_tried_in_r²SCAN": [{"kick_eV": 11.9, "outcome": "no damage: the crystal healed", "farthest_move_of_the_struck_atom_Å": 1.79, "most_kinetic_energy_of_another_atom_eV": 2.6, "fs": 119, "steps": 53, "drift_in_energy_as_percent_of_the_kick": 1.9}, {"kick_eV": 14.3, "outcome": "no damage: the crystal healed", "farthest_move_of_the_struck_atom_Å": 2.49, "most_kinetic_energy_of_another_atom_eV": 3.5, "fs": 282, "steps": 95, "drift_in_energy_as_percent_of_the_kick": 2.5}, {"kick_eV": 17.2, "outcome": "no damage: the crystal healed", "farthest_move_of_the_struck_atom_Å": 2.92, "most_kinetic_energy_of_another_atom_eV": 3.5, "fs": 222, "steps": 86, "drift_in_energy_as_percent_of_the_kick": 0.8}, {"kick_eV": 20.6, "outcome": "no damage: the crystal healed", "farthest_move_of_the_struck_atom_Å": 3.4, "most_kinetic_energy_of_another_atom_eV": 2.1, "fs": 311, "steps": 117, "drift_in_energy_as_percent_of_the_kick": 2.2}, {"kick_eV": 24.8, "outcome": "no damage: the crystal healed, after 2 O atoms had changed places", "farthest_move_of_the_struck_atom_Å": 4.12, "most_kinetic_energy_of_another_atom_eV": 2.7, "fs": 124, "steps": 77, "drift_in_energy_as_percent_of_the_kick": 0.5}, {"kick_eV": 29.7, "outcome": "no damage: the crystal healed, after 2 O atoms had changed places", "farthest_move_of_the_struck_atom_Å": 4.3, "most_kinetic_energy_of_another_atom_eV": 3.3, "fs": 116, "steps": 82, "drift_in_energy_as_percent_of_the_kick": 0.5}, {"kick_eV": 35.7, "outcome": "no damage: the crystal healed", "farthest_move_of_the_struck_atom_Å": 4.81, "most_kinetic_energy_of_another_atom_eV": 3.9, "fs": 373, "steps": 173, "drift_in_energy_as_percent_of_the_kick": 1.4}, {"kick_eV": 39.1, "outcome": "no damage: the crystal healed, after 4 O atoms had changed places", "farthest_move_of_the_struck_atom_Å": 5.37, "most_kinetic_energy_of_another_atom_eV": 4.1, "fs": 518, "steps": 209, "drift_in_energy_as_percent_of_the_kick": -0.1}, {"kick_eV": 42.8, "outcome": "damage (empty sites: 1 O; atoms between sites or sharing one: 1 O; atoms that are shifted, but keep their neighbours: 1 O)", "farthest_move_of_the_struck_atom_Å": 7.6, "most_kinetic_energy_of_another_atom_eV": 4.2, "stored_energy_eV": 5.59, "fs": 622, "steps": 234, "drift_in_energy_as_percent_of_the_kick": 1.1}], "course_of_the_weakest_damaging_kick_in_r²SCAN": {"kick_eV": 42.8, "columns": ["fs", "the struck atom's distance from its site, Å", "its kinetic energy, eV", "the cell's potential energy, eV"], "rows": [[2.48, 0.56, 41.35, 1.47], [3.97, 0.89, 39.39, 3.41], [5.49, 1.22, 36.59, 6.16], [8.14, 1.75, 31.05, 11.3], [12.19, 2.51, 26.7, 13.95], [18.66, 3.52, 20.55, 16.92], [27.44, 4.68, 15.09, 19.48], [41.25, 5.31, 8.56, 20.82], [62.71, 6.36, 1.03, 25.57], [93.6, 6.38, 0.02, 28.7], [140.85, 7.19, 0.62, 24.1], [208.33, 7.27, 0.43, 19.86], [314.52, 7.22, 0.02, 19.35], [468.27, 7.2, 0.09, 14.96]], "highest_potential_energy": {"eV": 30.02, "as_percent_of_the_kick": 70, "fs": 82.7, "the_struck_atom's_distance_from_its_site_Å": 6.41}, "most_kinetic_energy_of_another_atom": {"element": "O", "eV": 4.24, "fs": 21.5}, "closest_approaches_Å": {"Hf–Hf": 2.82, "Hf–O": 1.42, "O–O": 1.22}, "error_of_the_PAW_files_for_two_free_atoms_that_close_as_percent_of_the_kick": {"Hf–O": 0.8, "O–O": 0.3}}, "what_it_leaves_in_r²SCAN": {"kick_eV": 42.8, "the_struck_atom_ends": "between sites, 7.1 Å from its start", "empty_sites": [{"element": "O", "from_the_struck_atom's_site_Å": 0.0}], "atoms_out_of_place": 2, "those_atoms": [{"atom": "the struck O (number 4)", "moved_Å": 7.13, "nearest_site": "O", "from_that_site_Å": 1.44, "from_the_nearest_empty_site_or_its_periodic_image_Å": 7.13, "neighbours_Å": [["Hf", 2.06], ["Hf", 2.1], ["Hf", 2.16]]}, {"atom": "another O (number 23)", "moved_Å": 0.95, "nearest_site": "O", "from_that_site_Å": 0.95, "from_the_nearest_empty_site_or_its_periodic_image_Å": 8.29, "neighbours_Å": [["Hf", 2.06], ["Hf", 2.12], ["Hf", 2.12]], "note": "It keeps the neighbours that it started with."}], "atoms_that_took_a_like_atom's_site": 0, "stored_energy_eV": 5.59, "stored_as_percent_of_the_kick": 13}, "energies_by_method": {"about": "Single points in VASP, without spin, on the r²SCAN structures from the kick of 42.8 eV, each less the perfect cell's energy in the same method. They show how far the methods agree on the energies behind the threshold, and aren't thresholds themselves.", "potential_energy_of_its_highest_frame": {"r²SCAN": {"eV": 30.02}, "PBEsol": {"eV": 28.58, "percent_over_r²SCAN": -4.8}, "RPBE": {"eV": 29.03, "percent_over_r²SCAN": -3.3}, "HSE06": {"eV": 30.48, "percent_over_r²SCAN": 1.5}, "with_other_settings": {"r²SCAN on four k-points": {"eV": 30.02, "percent_over_r²SCAN": 0.0}}, "the_methods_agree_on_its_sign": true}, "energy_stored_in_the_relaxed_damage": {"r²SCAN": {"eV": 5.59}, "PBEsol": {"eV": 5.41, "percent_over_r²SCAN": -3.2}, "RPBE": {"eV": 5.46, "percent_over_r²SCAN": -2.3}, "HSE06": {"eV": 5.73, "percent_over_r²SCAN": 2.5}, "with_other_settings": {"r²SCAN on four k-points": {"eV": 5.59, "percent_over_r²SCAN": 0.0}}, "the_methods_agree_on_its_sign": true}, "spin": "In r²SCAN, a start from parallel moments on the atoms around the damage finds no lower state with spin."}, "projectiles_from_r²SCAN's_threshold_for_any_damage": {"about": "The least energy with which each could hand a free atom of this element 41.0 eV, in one head-on collision. These aren't a real ion's thresholds: it loses energy on its way in and pushes on several atoms at once, but in a compound can hand on more by way of another element's atom.", "ions_eV": {"H": 184.0, "He": 64.0, "B": 42.6, "F": 41.3, "Ar": 50.2, "As": 70.7, "Xe": 106.0}, "electron_keV": 242.0}, "structures": {"about": "Lengths are in Å, positions are Cartesian, and atoms are counted from 0.", "primitive_cell": {"symbols": ["Hf", "Hf", "Hf", "Hf", "O", "O", "O", "O", "O", "O", "O", "O"], "cell": [[5.0915, 0.0, -0.0104], [0.0, 5.1587, 0.0], [-0.8572, 0.0, 5.1976]], "positions": [[0.4599, 0.216, 4.1151], [3.7744, 4.9427, 1.0721], [3.3457, 2.7954, 3.6709], [0.8885, 2.3634, 1.5163], [0.2476, 3.8289, 0.1092], [3.9866, 1.3299, 5.078], [4.4152, 1.2495, 2.4792], [-0.181, 3.9092, 2.708], [2.0543, 0.856, 0.8077], [2.1799, 4.3027, 4.3795], [2.6085, 3.4354, 1.7807], [1.6257, 1.7234, 3.4065]]}, "struck_atom_of_the_primitive_cell": 4, "supercell_in_primitive_vectors": [[2, 0, 2], [1, -1, -2], [2, 2, 0]], "struck_atom_of_the_supercell": {"number": 4, "starts_at": [0.249, 3.829, 0.11]}, "supercell_after_the_kick_of_42.8_eV": {"symbols": ["Hf", "Hf", "Hf", "Hf", "O", "O", "O", "O", "O", "O", "O", "O", "Hf", "Hf", "Hf", "Hf", "O", "O", "O", "O", "O", "O", "O", "O", "Hf", "Hf", "Hf", "Hf", "O", "O", "O", "O", "O", "O", "O", "O", "Hf", "Hf", "Hf", "Hf", "O", "O", "O", "O", "O", "O", "O", "O", "Hf", "Hf", "Hf", "Hf", "O", "O", "O", "O", "O", "O", "O", "O", "Hf", "Hf", "Hf", "Hf", "O", "O", "O", "O", "O", "O", "O", "O", "Hf", "Hf", "Hf", "Hf", "O", "O", "O", "O", "O", "O", "O", "O", "Hf", "Hf", "Hf", "Hf", "O", "O", "O", "O", "O", "O", "O", "O", "Hf", "Hf", "Hf", "Hf", "O", "O", "O", "O", "O", "O", "O", "O", "Hf", "Hf", "Hf", "Hf", "O", "O", "O", "O", "O", "O", "O", "O", "Hf", "Hf", "Hf", "Hf", "O", "O", "O", "O", "O", "O", "O", "O", "Hf", "Hf", "Hf", "Hf", "O", "O", "O", "O", "O", "O", "O", "O", "Hf", "Hf", "Hf", "Hf", "O", "O", "O", "O", "O", "O", "O", "O", "Hf", "Hf", "Hf", "Hf", "O", "O", "O", "O", "O", "O", "O", "O", "Hf", "Hf", "Hf", "Hf", "O", "O", "O", "O", "O", "O", "O", "O", "Hf", "Hf", "Hf", "Hf", "O", "O", "O", "O", "O", "O", "O", "O"], "cell": [[8.4685, 0.0, 10.3744], [6.806, -5.1587, -10.4056], [10.183, 10.3175, -0.0208]], "positions": [[0.44, 0.18, 4.15], [3.79, 4.94, 1.07], [3.42, 2.81, 3.66], [1.0, 2.25, 1.66], [7.17, 2.24, -0.52], [4.0, 1.34, 5.06], [4.44, 1.26, 2.46], [-0.14, 3.9, 2.47], [2.08, 0.79, 0.83], [2.14, 4.22, 4.37], [2.59, 3.45, 1.78], [1.69, 1.65, 3.43], [6.53, 0.31, -1.05], [9.69, 4.89, -4.07], [8.95, 2.64, -1.46], [6.84, 2.27, -3.78], [6.17, 3.8, -5.13], [9.9, 1.27, -0.12], [10.43, 1.24, -2.72], [5.79, 3.93, -2.52], [8.12, 1.04, -4.76], [8.24, 4.51, -0.9], [8.47, 3.41, -3.35], [7.9, 1.06, -2.4], [5.6, 0.25, 4.04], [8.88, 5.0, 1.06], [8.43, 2.83, 3.7], [6.13, 2.35, 1.38], [5.29, 3.9, 0.09], [9.1, 1.35, 5.1], [9.48, 1.26, 2.5], [4.93, 3.93, 2.69], [6.99, 0.51, 1.14], [7.3, 4.38, 4.37], [7.76, 3.48, 1.79], [6.71, 1.82, 3.43], [4.67, 0.23, 9.3], [7.99, 4.99, 6.27], [7.49, 2.72, 8.72], [5.06, 2.37, 6.65], [4.45, 3.87, 5.3], [8.34, 1.67, 10.31], [8.64, 1.24, 7.68], [4.06, 3.9, 7.92], [6.28, 0.86, 5.98], [6.61, 4.26, 9.67], [6.8, 3.45, 6.91], [5.8, 1.72, 8.53], [5.55, 5.4, 4.1], [8.84, 10.11, 1.08], [8.43, 7.96, 3.66], [5.97, 7.52, 1.5], [5.37, 9.02, 0.1], [9.09, 6.52, 5.06], [9.51, 6.43, 2.47], [4.89, 9.05, 2.71], [7.14, 6.04, 0.8], [7.27, 9.46, 4.38], [7.69, 8.63, 1.76], [6.72, 6.9, 3.38], [11.45, 0.22, -1.12], [14.8, 4.96, -4.13], [14.38, 2.78, -1.56], [11.9, 2.38, -3.67], [11.27, 3.83, -5.09], [15.05, 1.2, -0.16], [15.51, 1.29, -2.77], [10.84, 3.89, -2.5], [13.11, 0.91, -4.42], [13.19, 4.26, -0.84], [13.64, 3.44, -3.41], [12.72, 1.64, -1.8], [10.64, 0.22, 4.12], [13.94, 4.93, 1.04], [13.51, 2.8, 3.64], [11.0, 2.41, 1.52], [10.4, 3.83, 0.14], [14.17, 1.28, 5.02], [14.58, 1.28, 2.44], [10.03, 3.92, 2.75], [12.17, 0.89, 0.79], [12.34, 4.29, 4.37], [12.77, 3.42, 1.76], [11.81, 1.7, 3.39], [9.84, 0.23, 9.32], [13.12, 4.94, 6.25], [12.73, 2.79, 8.85], [10.25, 2.37, 6.73], [9.56, 3.86, 5.37], [13.26, 1.3, 10.24], [13.77, 1.3, 7.65], [9.1, 3.91, 8.04], [11.41, 0.88, 6.0], [11.46, 4.25, 9.56], [11.93, 3.47, 6.98], [10.98, 1.72, 8.58], [11.45, 5.33, -1.11], [14.83, 10.09, -4.14], [14.4, 7.95, -1.55], [11.92, 7.51, -3.67], [11.29, 8.98, -5.08], [15.02, 6.45, -0.15], [15.45, 6.42, -2.74], [10.87, 9.08, -2.49], [13.09, 6.01, -4.4], [13.22, 9.46, -0.86], [13.64, 8.58, -3.45], [12.66, 6.86, -1.8], [10.65, 5.4, 4.11], [14.05, 10.1, 1.04], [13.55, 7.95, 3.64], [11.1, 7.55, 1.49], [10.42, 9.09, 0.11], [14.17, 6.48, 5.04], [14.6, 6.39, 2.45], [10.0, 9.06, 2.7], [12.22, 5.99, 0.8], [12.34, 9.43, 4.37], [12.83, 8.58, 1.75], [11.82, 6.88, 3.38], [9.9, 5.48, 9.2], [13.11, 10.11, 6.22], [12.74, 7.99, 8.84], [10.24, 7.57, 6.65], [9.58, 9.01, 5.29], [13.3, 6.52, 10.25], [13.75, 6.43, 7.64], [9.16, 9.07, 7.87], [11.41, 6.05, 5.99], [11.52, 9.45, 9.55], [11.96, 8.63, 6.95], [11.01, 6.93, 8.54], [15.75, 0.2, 3.98], [19.04, 4.94, 1.05], [18.6, 2.78, 3.63], [16.17, 2.35, 1.45], [15.5, 3.77, 0.04], [19.27, 1.34, 5.04], [19.69, 1.25, 2.43], [15.1, 3.89, 2.66], [17.32, 0.83, 0.7], [17.4, 4.21, 4.4], [17.88, 3.43, 1.73], [16.96, 1.63, 3.21], [16.6, 5.37, -1.12], [19.81, 10.17, -4.14], [19.47, 7.96, -1.54], [17.01, 7.54, -3.71], [16.41, 8.98, -5.2], [20.11, 6.49, -0.14], [20.51, 6.42, -2.77], [15.96, 9.09, -2.56], [18.19, 6.03, -4.42], [18.32, 9.4, -0.73], [18.72, 8.63, -3.43], [17.75, 6.88, -1.82], [15.72, 5.34, 4.09], [19.02, 10.04, 1.13], [18.61, 7.91, 3.68], [16.17, 7.5, 1.48], [15.53, 8.93, 0.05], [19.24, 6.46, 5.08], [19.7, 6.37, 2.48], [15.13, 9.05, 2.67], [17.3, 5.95, 0.79], [17.5, 9.51, 4.29], [17.97, 8.41, 1.75], [16.88, 6.86, 3.43], [14.91, 5.39, 9.26], [18.19, 10.11, 6.23], [17.77, 7.99, 8.84], [15.32, 7.53, 6.66], [14.68, 9.0, 5.25], [18.43, 6.57, 10.26], [18.79, 6.4, 7.67], [14.27, 9.1, 7.86], [16.44, 5.97, 6.02], [16.64, 9.56, 9.52], [17.06, 8.58, 6.9], [16.0, 6.99, 8.6], [20.81, 5.35, 4.1], [23.98, 10.19, 1.08], [23.69, 7.94, 3.62], [21.23, 7.52, 1.5], [20.67, 8.98, 0.09], [24.33, 6.49, 5.05], [24.79, 6.38, 2.47], [20.19, 9.06, 2.71], [22.46, 6.09, 0.74], [22.55, 9.45, 4.35], [22.91, 8.64, 1.8], [22.0, 6.86, 3.38]]}}, "run_times": ["r²SCAN relaxation of the crystal's own cell in VASP (12 atoms): 1,256 s on 16 vCPUs (AMD EPYC).", "r²SCAN relaxation in VASP (192 atoms): 913 s on 32 vCPUs (AMD EPYC).", "a leg of a r²SCAN trajectory in VASP, 18 runs (192 atoms): 584 to 7,325 s each on 32 vCPUs (AMD EPYC, Intel Xeon).", "r²SCAN relaxation after a trajectory, in VASP (192 atoms): 1,056 s on 32 vCPUs (Intel Xeon).", "single points in VASP (r²SCAN, PBEsol, RPBE), 3 runs (192 atoms): 352 to 432 s each on 32 vCPUs (AMD EPYC).", "single point in VASP (r²SCAN), 4 runs (192 atoms): 429 to 1,182 s each on 32 vCPUs (AMD EPYC, Intel Xeon).", "single points in VASP (r²SCAN, HSE06), 3 runs (192 atoms): 2,201 to 2,518 s each on 32 vCPUs (AMD EPYC, Intel Xeon).", "r²SCAN single point in VASP, with Bader's charges by critic2 (192 atoms): 284 s on 32 vCPUs (AMD EPYC)."]}